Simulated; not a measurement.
{"series": "Capture at the (-2/-3) level of Mg_Ga in zinc-blende GaAs, alone and with a neighbouring defect", "what_changes": "the neighbour", "about": "These values are gathered from the members' own records, and the series may have further members that aren't given here. A pair of members is compared in the methods that have both. The methods disagree on it if two put it in opposite orders, each by more than any stated margin, and it's otherwise too close to tell if one is within that margin. Signs are counted likewise. A percentage is null where the mean size is within the margin. Agreement between methods doesn't show that they're right.", "quantities": [{"quantity": "the level above the valence band, in eV", "methods_and_checks": ["DFT, in supercells of 120 to 224 sites, with the screened hybrid HSE06, r²SCAN with 1/ε∞ of exact exchange (DD-r²SCAN), the middle-range hybrid HISS and plain r²SCAN. Each has its own band edges and its own curves, along the line between the two charges' minima. A small v is a vacancy. HSE06's levels passed their lab check, missing 55 measured ones, mostly in Si, Ge and GaN, by 0.13 eV on average (10% of the gap), while HISS's and r²SCAN's failed it. HSE06's differences within a host missed by 0.14 eV, nearly their own mean size, its only three in oxides were about 0.4 eV too shallow, and no gate oxide or silicon nitride was checked."], "members": [{"member": "Mg_Ga–v_Ga", "note": "Its own record has further notes.", "HSE06": 0.87, "DD-r²SCAN": 0.76, "r²SCAN": 0.6}, {"member": "Cu_Ga–Mg_Ga", "note": "Its own record has further notes.", "HSE06": 0.96, "DD-r²SCAN": 1.01, "HISS": 1.08, "r²SCAN": 0.84}], "agreement": {"margin": 0.03, "all methods": {"on_each_member's_sign": {"agree": 2, "disagree": 0}, "on_each_pair's_order": {"agree": 1, "disagree": 0}}, "DD-r²SCAN against HSE06": {"on_each_member's_sign": {"agree": 2, "disagree": 0}, "on_each_pair's_order": {"agree": 1, "disagree": 0}, "mean_difference": -0.03, "mean_absolute_difference_as_percent_of_the_mean_size": 8.7, "mean_absolute_difference_in_changes_between_members_as_percent_of_their_mean_size": 177.8}, "r²SCAN against HSE06": {"on_each_member's_sign": {"agree": 2, "disagree": 0}, "on_each_pair's_order": {"agree": 1, "disagree": 0}, "mean_difference": -0.195, "mean_absolute_difference_as_percent_of_the_mean_size": 21.3, "mean_absolute_difference_in_changes_between_members_as_percent_of_their_mean_size": 166.7}}}, {"quantity": "the mean of the two charges' relaxation energies, in eV", "methods_and_checks": ["DFT, in supercells of 120 to 224 sites, with the screened hybrid HSE06, r²SCAN with 1/ε∞ of exact exchange (DD-r²SCAN), the middle-range hybrid HISS and plain r²SCAN. Each has its own band edges and its own curves, along the line between the two charges' minima. A small v is a vacancy. These missed their lab check: 20 in HSE06, mostly in GaN, were too large by 0.17 eV on average (53% of their mean), as an offset and not a factor, though changes within a host were good to 28%."], "members": [{"member": "Mg_Ga–v_Ga", "note": "Its own record has further notes.", "HSE06": 0.34, "DD-r²SCAN": 0.29, "r²SCAN": 0.18}, {"member": "Cu_Ga–Mg_Ga", "note": "Its own record has further notes."}]}, {"quantity": "the classical barrier to capturing an electron, in eV, where the level is in the gap and the curves give one under 2.5", "methods_and_checks": ["DFT, in supercells of 120 to 224 sites, with the screened hybrid HSE06, r²SCAN with 1/ε∞ of exact exchange (DD-r²SCAN), the middle-range hybrid HISS and plain r²SCAN. Each has its own band edges and its own curves, along the line between the two charges' minima. A small v is a vacancy. These missed their lab check: half of 16 in HSE06 were 0.12 to 2.3 eV where the measured activation energy is under 0.09, so a high one doesn't show that the real capture is slow."], "members": [{"member": "Mg_Ga–v_Ga", "note": "Its own record has further notes.", "HSE06": 0.0, "DD-r²SCAN": 0.02, "r²SCAN": 0.0}, {"member": "Cu_Ga–Mg_Ga", "note": "Its own record has further notes.", "DD-r²SCAN": 0.09, "r²SCAN": 0.0}]}]}